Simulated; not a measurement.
{"formula": "C7H7CeN2O8", "space_group": "P-1", "property": "refractive index and optical absorption", "method": {"name": "r²SCAN+rVV10 by independent particles, moved to HSE06's gap, without excitons, local fields, phonons or spin–orbit coupling", "program": "dft", "known_error": "We have no test on magnets, and in our tests on 54 other crystals with direct gaps over 1.2 eV, it missed the refractive index measured below the gap by 3% on average."}, "notes": ["Spin–orbit coupling, which is left out, splits a partly filled f shell, and may change the gap and this spectrum markedly.", "The onsets share the error of HSE06's gap. We have no test on such magnets, and in our tests on 44 magnetic insulators of 3d metals HSE06 missed the measured gap by 0.7 eV on average.", "Coordinates of k are in the reciprocal axes of the conventional cell.", "The remaining notes are on the crystal's structure and ground state.", "r²SCAN leaves the 4f electron of trivalent Ce at the Fermi level, which can make an insulator a metal. A partly filled 4f shell has several states in r²SCAN, and a calculation can end in one that is up to 0.1 eV per atom above the lowest.", "Beside the open 4f shell of trivalent Ce, Eu or Yb, the gap in r²SCAN+rVV10 usually opens at the 4f levels, and was 4 to 8 times too narrow in our tests on five oxides.", "r²SCAN+rVV10 can choose the wrong magnetic order, or give one to a crystal that really has none."], "caution": "Some of these results are doubtful; see the notes after them.", "structure": {"cell": {"a": 7.821, "b": 8.589, "c": 8.662, "alpha": 115.48, "beta": 100.12, "gamma": 97.42}, "sites": [["Ce", "2i", 0.1641, 0.4202, 0.1755], ["C", "2i", 0.0719, 0.9953, 0.0715], ["C", "2i", 0.1096, 0.345, 0.7503], ["C", "2i", 0.2272, 0.221, 0.7462], ["C", "2i", 0.243, 0.0892, 0.5887], ["C", "2i", 0.4185, 0.1305, 0.9023], ["C", "2i", 0.4337, -0.0024, 0.7445], ["C", "2i", 0.4404, 0.5251, 0.5652], ["O", "2i", 0.0089, 0.3251, 0.6116], ["O", "2i", 0.0554, 0.8504, 0.0775], ["O", "2i", 0.0791, 0.7054, 0.7162], ["O", "2i", 0.1135, 0.467, 0.9026], ["O", "2i", 0.1927, 0.1318, 0.1708], ["O", "2i", 0.2832, 0.5268, 0.5019], ["O", "2i", 0.2978, 0.7279, 0.2512], ["O", "2i", 0.4922, 0.4392, 0.2784], ["N", "2i", 0.3121, 0.2395, 0.9037], ["N", "2i", 0.3441, 0.9756, 0.5881], ["H", "2i", 0.0236, 0.7184, 0.6135], ["H", "2i", 0.1608, 0.6315, 0.667], ["H", "2i", 0.1722, 0.0745, 0.4617], ["H", "2i", 0.226, 0.7768, 0.1864], ["H", "2i", 0.3233, 0.8156, 0.3794], ["H", "2i", 0.4931, 0.1509, 0.0299], ["H", "2i", 0.4782, 0.0902, 0.2554]], "relaxed_in": "r²SCAN+rVV10", "starting_structure": "a measured one from the Crystallography Open Database"}, "values": {"refractive_index_at_long_wavelengths": 1.75, "electronic_permittivity": 3.05, "refractive_index_at_589_nm": 1.96, "refractive_index_at_589_nm_by_polarisation": {"at 45° from b": 1.61, "at 48° from a": 1.86, "at 43° from c": 2.34}, "birefringence_at_long_wavelengths": 0.294, "birefringence_at_589_nm": 0.726, "abbe_number": null, "onset_of_direct_absorption_at_1_per_μm_eV": 2.26, "onset_above_band_gap_eV": 0.02, "onset_of_direct_absorption_at_10_per_μm_eV": 2.28, "direct_absorption_at_589_nm_per_μm": 0, "efficiency_of_an_ideal_solar_cell_0.5_μm_thick_by_direct_absorption_percent": 12.0}, "ground_state": {"method": "r²SCAN+rVV10", "program": "dft", "energy_above_hull_meV_per_atom": 148, "magnetic_order": "ferromagnetic", "kind_of_order_is_decided_in_this_method": false}, "notes_on_the_results": {"notes": ["Every transition is moved up by 1.90 eV, which makes the least direct gap 2.26 eV, as in HSE06. The band gap in HSE06 is 2.23 eV, and without a phonon or the flip of a spin nothing is absorbed between the two.", "The transition across r²SCAN+rVV10's least direct gap, at the zone-boundary point k = (0, 0.5, −0.5), is weak: its Kane energy 2|p|²/m is 0.02 eV, as a mean over polarisations. No transition at that point up to 3.0 eV higher has a mean Kane energy of 1 eV. But absorption is strong just above that gap, so the transition across the least direct gap doesn't describe the edge.", "Some polarisation reaches 1 per μm at 2.26 eV, and each has done so by 2.93 eV. But they don't all reach it at once until 5.28 eV.", "Up to 9 eV, the mean ε₂, smoothed, has 6 peaks, of which the lowest in energy and the most prominent are 2.0 at 2.4 eV, 2.3 at 5.9 eV, 2.1 at 6.6 eV and 2.3 at 7.6 eV.", "The mean index doesn't rise from 656 nm to 486, where it is 1.85 and 1.25, so it has no Abbe number.", "Sunlight (AM1.5G) offers 10.0 mA/cm² above the band gap of 2.23 eV, of which a film 500 nm thick on a mirror, with no reflection at its front, absorbs 6.8. With only the radiative loss of a perfect absorber with that gap, a film's efficiency would be 12.0%. That is as uncertain as the absorption near the edge.", "The shift exceeds the gap that it corrects, so the strength of the absorption near the edge is uncertain. Where that absorption is strong, the index is uncertain too, even at long wavelengths. In a magnet one shift for all transitions is crude, and those within an ion's own shell, which colour many such crystals, are missing. Local fields would lower the index and the absorption most for light polarised perpendicular to its layers. In our tests on four layered semiconductors, that index less the one within the layers was 0.2 to 0.6 too high, so a large birefringence may be half the real one, and a small one many times too small or of the wrong sign. r²SCAN+rVV10 misplaces the f levels of Ce, so the transitions from or to them are unreliable.", "The remaining notes are on the crystal's structure and ground state.", "Its volume ends 5% smaller than in the measured structure from which it began. The calculation leaves out thermal and zero-point expansion.", "The magnetic order is undecided, since the lowest states are too close to rank with confidence.", "The magnetic order is in doubt, since the runs that ranked the orders may have filled the orbitals differently."]}, "run_times": {"this_property": ["HSE06 single point with band energies (50 atoms, 18 k-points, bands at 6 k-points, spin-polarised): 23 min on 32 vCPUs (AMD EPYC).", "r²SCAN+rVV10 single point with independent-particle optics, with its SCF unconverged, 4 runs (50 atoms, 96 k-points, spin-polarised): from 10 min to 20 min (both of those: 1 k-point for the optics, 80 empty bands) on 16 vCPUs (AMD EPYC), summing to 60 min.", "r²SCAN+rVV10 single point with independent-particle optics, 2 runs (50 atoms, 96 k-points, spin-polarised): 16 min (1 k-point for the optics, 80 empty bands) and 41 min (146 empty bands) on 32 vCPUs (AMD EPYC).", "Together these used 58 vCPU-hours."]}}